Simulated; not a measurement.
{"property": "core-level binding energies and their shifts (XPS)", "surface": "Pt(111), with a quarter layer of O in fcc hollows (2×2)", "species": "What this step leaves on the surface.", "step": "Dissociative adsorption, on Pt(111), with a quarter layer of O in fcc hollows (2×2): Ru(dmbd)(CO)₃ dissociates at a C–H bond of one of the diene's methyls", "equation": "Ru(dmbd)(CO)₃ → C₉H₉O₃Ru* + H*", "notation": "A star marks what is bound to the surface. dmbd is 2,3-dimethylbutadiene and CO is carbonyl.", "molecules": ["Ru(dmbd)(CO)₃, tricarbonyl(2,3-dimethylbutadiene)ruthenium"], "structure_from": "r²SCAN+rVV10 in our DFT code relaxed it, after a search with a learned potential. In that functional the step's energy is -1.65 eV, where a negative one is downhill. That doesn't show that the step occurs, and the product may have lower forms.", "series": ["Core levels after a step on several surfaces: Ru(dmbd)(CO)₃ dissociates at a C–H bond of one of the diene's methyls, changing the surface"], "slab": "The slab was cut from the bulk crystal, with 4 atomic layers. The lowest 2 are held at the bulk's places. Here its cell has 64 Pt, 7 O, Ru, 9 C and 10 H in all, on 1.07 nm², which makes 0.94 of the added species per nm².", "definition": "A binding energy is the energy that takes one electron out of that atom's core shell, with the other electrons relaxed and the nuclei held, as in the main line of an X-ray photoelectron spectrum (XPS). It counts from the Fermi level. For a shift from a gas, the clean face's work function is added. A shift is this line less the other, so that a positive one is a higher binding energy. Its initial-state part is the change in the depth of the shell's Kohn–Sham level without a hole, and its final-state part is the rest, which is negative where the hole is better screened. Satellites, multiplets and vibrations are left out.", "method": "Plane-wave PAW DFT in VASP 6.6.1, in r²SCAN, RPBE and PBEsol, all on that one structure, with a cutoff of 450 eV, real-space projectors, Gaussian smearing of 0.15 eV, a Γ-centred 3×3 mesh, and the Coulomb kernel cut off across the vacuum. The PAW files are Pt, O, Ru, C and H. Each energy is the difference of two self-consistent total energies, with and without the hole (ΔSCF). The hole is spherical and has no spin, and the rest of the core is frozen. The runs have no spin. The electron goes to the Fermi level. Our own classical correction, for a charge and its mirror image with the calculated dipole, takes out the repulsion of the hole's periodic images. Charges are Bader's, from critic2, and count the hole's own. They're only a rough guide to a shift, since a hole makes its atom's basin swell, and the border between two atoms of one element moves easily. So a species' gain of Bader electrons overstates what the hole draws from the slab, most of all where its atom is bonded to the surface. A bond here is a distance within about 0.4 Å of the sum of two covalent radii.", "scale": "The calculation gives only differences, so each functional is made to match one measured line of each element, which no shift depends on: Ru 3d5/2 at 280 eV from the Fermi level in ruthenium (as given by the X-Ray Data Booklet); C 1s at 290.84 eV in CH4 gas (as given by Wang and Chong, 2025); O 1s at 539.9 eV in H2O gas (as given by Ozaki et al., 2016); Pt 4f7/2 at 71.07 eV from the Fermi level in platinum (as given by NIST Technical Note 1289).", "known_errors": "Our lab check was on faces of metals, clean and with atoms or small molecules. r²SCAN missed 19 measured shifts of the substrate's own top atoms by 0.07 eV on average, or 20% of their mean size (RPBE by 0.06 eV and PBEsol by 0.06 eV), and by 0.1 at most, and had the right sign in 15 of the 15 of 0.2 eV or more. It missed 34 binding energies by 0.20 eV on average, or 0.05% (RPBE by 0.26 eV and PBEsol by 0.27 eV), and by 0.7 at most. In a change of those from one species or surface to another it missed by 0.29 eV, or 23% of the changes' mean size. That met our own marks. It had no case like this one, with such a species on this sort of substrate, so these values' errors may be larger. A transition metal's own line in a compound is less sure: r²SCAN missed 6 measured shifts of Ti, Cr, Fe and Co between gases by 0.45 eV on average, or 18% (HSE06 by 0.30 eV). The scale of Ru is set in a metallic crystal, and carries over to other materials less well. On such scales r²SCAN's binding energies of gases were off from measurements by -0.1 to +0.1 eV for Sn, -1.2 to -0.3 eV for Ti, -1.1 to -0.3 eV for Cr, +0.3 to +0.4 eV for Fe and +0.2 to +0.9 eV for Co (at most 0.3%), and no other element was tested. A distance between such a line and another element's has that error too, and shifts between like compounds should be surer. On the molecules by which we chose the PAW files, r²SCAN's shifts differed on average from those of all-electron PySCF, whose whole core relaxes, by 0.34 eV for Ru (5%; 3 molecules; 0.07 eV in the final-state part alone), 0.05 eV for C (1%; 10 molecules; 0.03 eV in the final-state part alone), 0.03 eV for O (2%; 8 molecules; 0.05 eV in the final-state part alone) and 0.03 eV for Pt (2%; 3 molecules; 0.05 eV in the final-state part alone). In tests on Al, Cu or Ru, a line moved by 0.02 eV on average and 0.07 at most with the holes twice as far apart, at the same coverage (6 holes, in PBEsol); by 0.01 eV on average and 0.02 at most with a finer k-mesh (6 holes, in PBEsol); by 0.04 eV on average and 0.14 at most with a cutoff of 600 eV and exact projectors (6 holes, in r²SCAN). At the top of a tall species the holes' distance moved one by 0.11 eV. No thicker slab of a metal was tested. No shift of a surface species from a free molecule was checked against measurements, and such a one also has the error of the face's vacuum level. The lines are for this coverage, and include the field of the species in the other cells. In three PBEsol tests outside metals, a quarter of the coverage moved a line by 0.14 to 0.37 eV, or 14 to 27% of the species' change to the vacuum level. A line also depends on its structure: bonds 0.02 Å shorter moved one molecule's Hf 4f by 0.22 eV.", "doubts_on_the_structure": ["The program warned of the electronic state or energy of the lowest product (unconfirmed nonmagnetic state)."], "substrate": {"about": "Its own lines are of a hole in a supercell of 64 atoms of the bulk crystal, at the slab's calculated lattice. The scales' crystals have lattices of their own, so even a pure metal's line can differ a little from the one that sets its scale.", "binding_energy_eV": {"Pt 4f7/2": {"r²SCAN": 71.06, "RPBE": 71.06, "PBEsol": 71.06}}, "clean_face's_work_function_eV": {"r²SCAN": 5.87, "RPBE": 5.56, "PBEsol": 5.85}, "work_function_with_the_species_in_r²SCAN_eV": 4.83}, "lines": [{"line": "Ru 3d5/2", "atom": "Ru1", "which_is": "Ru in C9H9O3Ru, bonded to 7 C, and to Pt of the surface", "atoms_like_it_with_itself": 1, "bond_lengths_ang": {"C": "1.86 to 2.45", "surface Pt": [2.86]}, "height_over_the_clean_face's_outermost_heavy_atom_ang": 1.5, "binding_energy_eV": {"r²SCAN": 280.51, "RPBE": 280.48, "PBEsol": 280.41}, "shifts": [{"from": "free Ru(dmbd)(CO)3's Ru bonded to 7 C", "eV": {"r²SCAN": -1.02, "RPBE": -1.16, "PBEsol": -0.96}, "initial-state_part_in_r²SCAN_eV": 1.29, "final-state_part_in_r²SCAN_eV": -2.31}], "in_r²SCAN": {"bader_charge_without_and_with_the_hole_e": [0.73, 0.36], "species'_gain_of_bader_electrons_with_the_hole": 0.92, "correction_for_the_hole's_images_already_included_eV": -0.01}}, {"line": "C 1s", "atom": "C2", "which_is": "C in C9H9O3Ru, bonded to O and Ru, and to Pt of the surface", "atoms_like_it_with_itself": 1, "bond_lengths_ang": {"O": [1.17], "Ru": [2.18], "surface Pt": [2.02]}, "height_over_the_clean_face's_outermost_heavy_atom_ang": 1.0, "binding_energy_eV": {"r²SCAN": 285.51, "RPBE": 285.43, "PBEsol": 285.64}, "shifts": [{"from": "free Ru(dmbd)(CO)3's C bonded to O and Ru", "eV": {"r²SCAN": -1.63, "RPBE": -1.7, "PBEsol": -1.51}, "initial-state_part_in_r²SCAN_eV": 1.06, "final-state_part_in_r²SCAN_eV": -2.69}], "in_r²SCAN": {"bader_charge_without_and_with_the_hole_e": [0.9, 0.25], "species'_gain_of_bader_electrons_with_the_hole": 1.02, "correction_for_the_hole's_images_already_included_eV": 0.0}}, {"line": "C 1s", "atom": "C3", "which_is": "C in C9H9O3Ru, bonded to O and Ru, and to Pt of the surface", "atoms_like_it_with_itself": 1, "bond_lengths_ang": {"O": [1.17], "Ru": [2.0], "surface Pt": [2.04]}, "height_over_the_clean_face's_outermost_heavy_atom_ang": 1.0, "binding_energy_eV": {"r²SCAN": 286.13, "RPBE": 286.02, "PBEsol": 286.21}, "shifts": [{"from": "free Ru(dmbd)(CO)3's C bonded to O and Ru", "eV": {"r²SCAN": -1.01, "RPBE": -1.11, "PBEsol": -0.94}, "initial-state_part_in_r²SCAN_eV": 1.62, "final-state_part_in_r²SCAN_eV": -2.63}], "in_r²SCAN": {"bader_charge_without_and_with_the_hole_e": [0.94, 0.23], "species'_gain_of_bader_electrons_with_the_hole": 0.99, "correction_for_the_hole's_images_already_included_eV": 0.0}}, {"line": "O 1s", "atom": "O4", "which_is": "O in C9H9O3Ru, bonded to C", "atoms_like_it_with_itself": 2, "bond_lengths_ang": {"C": [1.17]}, "height_over_the_clean_face's_outermost_heavy_atom_ang": 1.7, "binding_energy_eV": {"r²SCAN": 530.98, "RPBE": 530.98, "PBEsol": 531.08}, "shifts": [{"from": "free Ru(dmbd)(CO)3's O bonded to C", "eV": {"r²SCAN": -2.32, "RPBE": -2.44, "PBEsol": -2.25}, "initial-state_part_in_r²SCAN_eV": 0.34, "final-state_part_in_r²SCAN_eV": -2.66}], "in_r²SCAN": {"bader_charge_without_and_with_the_hole_e": [-1.13, -0.73], "species'_gain_of_bader_electrons_with_the_hole": 0.85, "range_of_the_like_atoms'_initial-state_shifts_from_this_one_eV": [0.0, 0.16], "correction_for_the_hole's_images_already_included_eV": -0.01}}, {"line": "O 1s", "atom": "O5", "which_is": "O in C9H9O3Ru, bonded to C", "atoms_like_it_with_itself": 1, "bond_lengths_ang": {"C": [1.14]}, "height_over_the_clean_face's_outermost_heavy_atom_ang": 3.4, "binding_energy_eV": {"r²SCAN": 532.65, "RPBE": 532.58, "PBEsol": 532.65}, "shifts": [{"from": "free Ru(dmbd)(CO)3's O bonded to C", "eV": {"r²SCAN": -0.65, "RPBE": -0.83, "PBEsol": -0.68}, "initial-state_part_in_r²SCAN_eV": 1.3, "final-state_part_in_r²SCAN_eV": -1.95}], "in_r²SCAN": {"bader_charge_without_and_with_the_hole_e": [-1.13, -0.71], "species'_gain_of_bader_electrons_with_the_hole": 0.81, "correction_for_the_hole's_images_already_included_eV": -0.04}}, {"line": "C 1s", "atom": "C6", "which_is": "C in C9H9O3Ru, bonded to 2 H and C, and to Pt of the surface", "atoms_like_it_with_itself": 1, "bond_lengths_ang": {"H": [1.09, 1.09], "C": [1.47], "surface Pt": [2.11]}, "height_over_the_clean_face's_outermost_heavy_atom_ang": 1.1, "binding_energy_eV": {"r²SCAN": 283.23, "RPBE": 283.29, "PBEsol": 283.35}, "shifts": [{"from": "free Ru(dmbd)(CO)3's C bonded to 3 H and C", "eV": {"r²SCAN": -1.82, "RPBE": -1.97, "PBEsol": -1.72}, "initial-state_part_in_r²SCAN_eV": 1.36, "final-state_part_in_r²SCAN_eV": -3.18}], "in_r²SCAN": {"bader_charge_without_and_with_the_hole_e": [-0.05, -1.08], "species'_gain_of_bader_electrons_with_the_hole": 0.87, "correction_for_the_hole's_images_already_included_eV": 0.0}}, {"line": "C 1s", "atom": "C7", "which_is": "C in C9H9O3Ru, bonded to 3 C and Ru", "atoms_like_it_with_itself": 2, "bond_lengths_ang": {"C": [1.43, 1.44, 1.47], "Ru": [2.45]}, "height_over_the_clean_face's_outermost_heavy_atom_ang": 1.9, "binding_energy_eV": {"r²SCAN": 284.05, "RPBE": 284.06, "PBEsol": 284.2}, "shifts": [{"from": "free Ru(dmbd)(CO)3's C bonded to 3 C and Ru", "eV": {"r²SCAN": -1.1, "RPBE": -1.27, "PBEsol": -1.1}, "initial-state_part_in_r²SCAN_eV": 1.29, "final-state_part_in_r²SCAN_eV": -2.39}], "in_r²SCAN": {"bader_charge_without_and_with_the_hole_e": [-0.12, -1.21], "species'_gain_of_bader_electrons_with_the_hole": 0.81, "range_of_the_like_atoms'_initial-state_shifts_from_this_one_eV": [0.0, 0.17], "correction_for_the_hole's_images_already_included_eV": -0.01}}, {"line": "C 1s", "atom": "C8", "which_is": "C in C9H9O3Ru, bonded to 2 H, C and Ru", "atoms_like_it_with_itself": 1, "bond_lengths_ang": {"H": [1.09, 1.09], "C": [1.44], "Ru": [2.21]}, "height_over_the_clean_face's_outermost_heavy_atom_ang": 2.2, "binding_energy_eV": {"r²SCAN": 283.18, "RPBE": 283.25, "PBEsol": 283.32}, "shifts": [{"from": "free Ru(dmbd)(CO)3's C bonded to 2 H, C and Ru", "eV": {"r²SCAN": -0.78, "RPBE": -0.95, "PBEsol": -0.79}, "initial-state_part_in_r²SCAN_eV": 1.42, "final-state_part_in_r²SCAN_eV": -2.2}], "in_r²SCAN": {"bader_charge_without_and_with_the_hole_e": [-0.15, -1.18], "species'_gain_of_bader_electrons_with_the_hole": 0.78, "correction_for_the_hole's_images_already_included_eV": -0.02}}, {"line": "C 1s", "atom": "C9", "which_is": "C in C9H9O3Ru, bonded to 2 H, C and Ru", "atoms_like_it_with_itself": 1, "bond_lengths_ang": {"H": [1.09, 1.09], "C": [1.43], "Ru": [2.18]}, "height_over_the_clean_face's_outermost_heavy_atom_ang": 3.3, "binding_energy_eV": {"r²SCAN": 283.76, "RPBE": 283.82, "PBEsol": 283.89}, "shifts": [{"from": "free Ru(dmbd)(CO)3's C bonded to 2 H, C and Ru", "eV": {"r²SCAN": -0.2, "RPBE": -0.38, "PBEsol": -0.21}, "initial-state_part_in_r²SCAN_eV": 1.81, "final-state_part_in_r²SCAN_eV": -2.01}], "in_r²SCAN": {"bader_charge_without_and_with_the_hole_e": [-0.15, -1.15], "species'_gain_of_bader_electrons_with_the_hole": 0.83, "correction_for_the_hole's_images_already_included_eV": -0.05}}, {"line": "C 1s", "atom": "C10", "which_is": "C in C9H9O3Ru, bonded to O and Ru", "atoms_like_it_with_itself": 1, "bond_lengths_ang": {"O": [1.14], "Ru": [1.86]}, "height_over_the_clean_face's_outermost_heavy_atom_ang": 2.6, "binding_energy_eV": {"r²SCAN": 286.34, "RPBE": 286.15, "PBEsol": 286.34}, "shifts": [{"from": "free Ru(dmbd)(CO)3's C bonded to O and Ru", "eV": {"r²SCAN": -0.8, "RPBE": -0.98, "PBEsol": -0.81}, "initial-state_part_in_r²SCAN_eV": 1.49, "final-state_part_in_r²SCAN_eV": -2.29}], "in_r²SCAN": {"bader_charge_without_and_with_the_hole_e": [1.05, 0.4], "species'_gain_of_bader_electrons_with_the_hole": 0.88, "correction_for_the_hole's_images_already_included_eV": -0.01}}, {"line": "C 1s", "atom": "C11", "which_is": "C in C9H9O3Ru, bonded to 3 H and C", "atoms_like_it_with_itself": 1, "bond_lengths_ang": {"H": [1.09, 1.09, 1.1], "C": [1.49]}, "height_over_the_clean_face's_outermost_heavy_atom_ang": 2.4, "binding_energy_eV": {"r²SCAN": 284.2, "RPBE": 284.26, "PBEsol": 284.2}, "shifts": [{"from": "free Ru(dmbd)(CO)3's C bonded to 3 H and C", "eV": {"r²SCAN": -0.86, "RPBE": -1.0, "PBEsol": -0.86}, "initial-state_part_in_r²SCAN_eV": 0.97, "final-state_part_in_r²SCAN_eV": -1.83}], "in_r²SCAN": {"bader_charge_without_and_with_the_hole_e": [0.06, -1.13], "species'_gain_of_bader_electrons_with_the_hole": 0.63, "correction_for_the_hole's_images_already_included_eV": -0.05}}, {"line": "Pt 4f7/2", "atom": "Pt12", "which_is": "surface Pt bonded to O and 9 Pt, and to C of the species", "atoms_like_it_with_itself": 1, "bond_lengths_ang": {"O": [2.1], "Pt": "2.71 to 3.04", "species C": [2.04]}, "height_over_the_clean_face's_outermost_heavy_atom_ang": -0.9, "binding_energy_eV": {"r²SCAN": 71.81, "RPBE": 71.75, "PBEsol": 71.73}, "shifts": [{"from": "the substrate's own line", "eV": {"r²SCAN": 0.75, "RPBE": 0.69, "PBEsol": 0.67}, "initial-state_part_in_r²SCAN_eV": 0.52, "final-state_part_in_r²SCAN_eV": 0.23}], "in_r²SCAN": {"bader_charge_without_and_with_the_hole_e": [0.23, 0.25], "correction_for_the_hole's_images_already_included_eV": 0.0}}, {"line": "O 1s", "atom": "O13", "which_is": "surface O bonded to H and Pt", "atoms_like_it_with_itself": 1, "bond_lengths_ang": {"H": [0.97], "Pt": [1.99]}, "height_over_the_clean_face's_outermost_heavy_atom_ang": 0.9, "binding_energy_eV": {"r²SCAN": 529.48, "RPBE": 529.54, "PBEsol": 529.63}, "in_r²SCAN": {"bader_charge_without_and_with_the_hole_e": [-1.01, -0.77], "correction_for_the_hole's_images_already_included_eV": 0.0}}, {"line": "Pt 4f7/2", "atom": "Pt14", "which_is": "surface Pt bonded to 9 Pt, and to C of the species", "atoms_like_it_with_itself": 2, "bond_lengths_ang": {"Pt": "2.78 to 2.96", "species C": [2.02]}, "height_over_the_clean_face's_outermost_heavy_atom_ang": -1.0, "binding_energy_eV": {"r²SCAN": 71.33, "RPBE": 71.28, "PBEsol": 71.26}, "shifts": [{"from": "the substrate's own line", "eV": {"r²SCAN": 0.27, "RPBE": 0.21, "PBEsol": 0.19}, "initial-state_part_in_r²SCAN_eV": -0.2, "final-state_part_in_r²SCAN_eV": 0.47}], "in_r²SCAN": {"bader_charge_without_and_with_the_hole_e": [0.03, 0.1], "correction_for_the_hole's_images_already_included_eV": 0.0}}, {"line": "Pt 4f7/2", "atom": "Pt15", "which_is": "surface Pt bonded to O and 9 Pt, and to Ru of the species", "atoms_like_it_with_itself": 1, "bond_lengths_ang": {"O": [2.03], "Pt": "2.69 to 3.01", "species Ru": [2.86]}, "height_over_the_clean_face's_outermost_heavy_atom_ang": -1.1, "binding_energy_eV": {"r²SCAN": 71.45, "RPBE": 71.39, "PBEsol": 71.38}, "shifts": [{"from": "the substrate's own line", "eV": {"r²SCAN": 0.39, "RPBE": 0.33, "PBEsol": 0.32}, "initial-state_part_in_r²SCAN_eV": 0.2, "final-state_part_in_r²SCAN_eV": 0.19}], "in_r²SCAN": {"bader_charge_without_and_with_the_hole_e": [0.14, 0.16], "correction_for_the_hole's_images_already_included_eV": 0.0}}], "agreement_of_the_functionals": {"shifts_whose_sign_they_agree_on": 14, "shifts_whose_sign_they_disagree_on": 0, "their_mean_span": "0.16 eV, or 17% of the shifts' mean size"}, "clean_face's_top_atoms'_binding_energies_in_r²SCAN_eV": ["O bonded to 3 Pt, 0.0 Å deep: 530.16", "Pt bonded to O and 9 Pt, 1.1 Å deep: 71.41", "Pt bonded to 9 Pt, 1.3 Å deep: 70.64", "Pt bonded to 12 Pt, 3.5 Å deep: 70.99"], "structure": {"about": "In Å, with z along the outward normal. The atoms with lines are numbered, and the rest of the species and the slab's nearest atoms follow.", "cell_ang": [[11.102, 0.0, 0.0], [-5.551, 9.615, 0.0], [0.0, 0.0, 23.0]], "atoms": ["Ru1 0.00 0.00 0.00", "C2 -1.70 1.28 -0.48", "C3 0.21 -1.92 -0.52", "O4 -2.29 2.00 0.23", "O5 -2.02 -1.21 1.87", "C6 3.47 1.16 -0.37", "C7 2.29 0.77 0.42", "C8 2.01 -0.61 0.71", "C9 0.35 1.12 1.84", "C10 -1.26 -0.78 1.13", "C11 1.47 3.18 0.91", "Pt12 -0.51 -1.51 -2.39", "O13 4.87 -1.60 -0.55", "Pt14 -1.98 0.95 -2.45", "Pt15 0.80 0.86 -2.61", "C 1.37 1.70 1.01", "H 2.60 -1.33 0.16", "H 1.84 -0.90 1.75", "H 3.74 2.21 -0.21", "H 4.30 0.50 -0.12", "H 2.13 3.54 0.12", "H 1.85 3.55 1.87", "H 0.48 3.63 0.77", "H -0.44 1.79 2.15", "H 0.63 0.39 2.59", "O 0.42 -2.98 -0.08", "H 5.47 -2.33 -0.34", "Pt 4.86 -1.47 -2.53", "O 0.71 2.62 -1.61", "O -2.22 -2.34 -1.50", "Pt 3.48 0.95 -2.47", "Pt 2.18 -1.49 -2.74", "Pt 0.71 -0.64 -4.91", "Pt 0.77 -3.90 -2.78", "Pt -0.74 3.44 -2.71", "Pt -3.52 -1.40 -2.69", "Pt -3.37 3.40 -2.65", "Pt 2.12 1.72 -4.96", "Pt -4.82 0.92 -2.65", "Pt 2.17 3.40 -2.73", "O 0.73 -7.03 -1.49", "Pt -0.65 1.74 -4.94", "Pt -2.01 -0.63 -4.88", "Pt -2.08 -3.94 -2.67", "Pt -0.70 -6.23 -2.66", "Pt -3.39 1.72 -4.94", "Pt -0.67 -3.00 -4.95", "Pt 3.51 -3.81 -2.73", "Pt 0.70 5.77 -2.78"]}, "run_times": ["the ground state of a slab in VASP, in PBEsol and then RPBE and then r²SCAN (91 atoms): 2,601 s on 16 vCPUs (Intel Xeon).", "a core hole of a slab in VASP, in PBEsol and then RPBE and then r²SCAN, 15 runs (91 atoms): 1,597 to 3,459 s each on 16 vCPUs (AMD EPYC, Intel Xeon)."]}